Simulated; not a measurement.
{"formula": "HfNiGa", "space_group": "P-62m", "property": "barrier to an atom's migration", "of": {"atom": "Ga", "mechanism": "vacancy", "path": "the easiest"}, "method": {"name": "a search for hops in the learned potential PET-MAD, which gave no path to be calculated in r²SCAN", "program": "UPET 0.3.1 and ASE 3.30", "known_error": "For vacancies in eight pure metals in our tests, plain r²SCAN missed measured barriers by 0.12 eV on average."}, "notes": ["Within one search, any second potential only recalculates the energies, with no atom moved, and its figures aren't given here.", "The values leave out spin–orbit coupling."], "caution": "Some of these results are doubtful; see the notes after them.", "structure": {"cell": {"a": 6.822, "c": 3.386}, "sites": [["Hf", "3f", 0.4018, 0, 0], ["Ni", "1a", 0, 0, 0], ["Ni", "2d", "1/3", "2/3", 0.5], ["Ga", "3g", 0.7396, 0, 0.5]], "relaxed_in": "r²SCAN", "starting_structure": "a calculated one from the Materials Project"}, "values": {"barrier_eV": null}, "ground_state": {"method": "r²SCAN", "program": "dft", "energy_above_hull_meV_per_atom": 0, "magnetic_order": "none"}, "notes_on_the_results": {"notes": ["No barrier is given, since in the learned potential PET-MAD an atom of Ni leaves its own site and fills the vacancy, which is then no longer one of Ga.", "The search ran in the learned potential PET-MAD, in a supercell of 54 atoms that repeats every 9.6 Å, with the crystal's lattice held. The vacancy and its saddles were then relaxed again in a cell of 216 atoms (15.2 Å), whose energies are given.", "In PET-MAD the perfect supercell is slightly unstable: relaxed from small random shifts, its atoms end up to 0.17 Å from their sites, and its energy falls by 2.2 meV per atom, or 0.12 eV in all. The hops are those of the distorted supercell, with one of each kind standing for the rest.", "The vacancy can rest in several forms. The lowest turned up only along one of the paths, and is on a single site (1 atom of Ni has moved 2.2 Å). Another, which is 0.85 eV higher, is on a single site.", "Energies are counted from the vacancy's lowest form. The lowest hops are one of 3.08 Å along ⟨1 −1 0⟩, with its saddle at 2.89 eV; one of 3.39 Å along c, at 3.52 eV; one of 4.58 Å, at 5.17 eV. Of 5 candidate hops, 3 were followed to a saddle.", "As the potential relaxes them, without DFT, the hops that it followed to a saddle cross the crystal along c at 3.52 eV, which fails a check and may be far off. That figure doesn't count as a value. Every barrier, place, length and energy here, but the perfect crystal's, comes from structures that the learned potential relaxed and DFT didn't."]}, "run_times": {"this_property": ["The learned potential PET-MAD, relaxations and nudged elastic bands for a vacancy's hops, then single points of the smaller cell in PET-OMat (53 atoms, at least 3 paths, minima and saddles relaxed again with 215 atoms): 9.7 min on 16 vCPUs (AMD EPYC)."]}}